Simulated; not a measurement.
{"formula": "CaMgAgGa", "space_group": "F-43m", "property": "plasma frequency and Fermi velocity", "method": {"name": "r²SCAN", "program": "The DFT code and BoltzTraP2 26.3.1", "known_error": "In our tests on 28 metals, its plasma frequencies missed the measured ones by 13% in the median and were mostly too high, most of all in the magnets Fe and FeSn, at 1.7 and 2.6 times the measured."}, "notes": ["BoltzTraP2 interpolated the bands from 84 irreducible k-points. The sums over the Fermi surface are at 300 K, without spin–orbit coupling. The plasma frequency is Drude's, unscreened. All electrons are taken to have one mean free path λ, which isn't calculated. Correlations that make electrons heavier are left out."], "values": {"plasma_frequency_eV": 5.86, "rms_fermi_velocity_1e5_m_per_s": 7.57, "resistivity_times_mean_free_path_1e-16_ohm_m2": 11.8}, "structure": {"cell": {"a": 6.97}, "sites": [["Ca", "4a", 0, 0, 0], ["Mg", "4b", 0.5, 0.5, 0.5], ["Ag", "4c", 0.25, 0.25, 0.25], ["Ga", "4d", 0.75, 0.75, 0.75]], "relaxed_in": "r²SCAN", "starting_structure": "a calculated one from the Alexandria database"}, "ground_state": {"method": "r²SCAN", "program": "dft", "energy_above_hull_meV_per_atom": 86, "magnetic_order": "none"}, "notes_on_the_results": {"notes": ["On their own k-mesh, these sums have 0.48 states per eV and atom at the Fermi level."]}, "run_times": {"this_property": ["r²SCAN single point with band energies, 3 runs (4 atoms, 8×8×8 k-mesh): from 10 s (bands at 45 k-points) to 19 s (bands at 320 k-points) on 4 vCPUs (AMD EPYC), summing to 41 s.", "BoltzTraP2, band interpolation and Boltzmann transport, 2 runs (4 atoms, 4 bands): 9 s (45 irreducible k-points) and 9 s (84 irreducible k-points) on 4 vCPUs (Intel Xeon).", "Together these used 3.9 vCPU-minutes."]}}